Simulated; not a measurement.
{"formula": "Ac3Si2S8I", "space_group": "C2/c", "property": "point defect", "of": {"defect": "Si on S's site", "site": ["S", "8f", 0.2223, 0.4313, 0.4146]}, "method": {"name": "HSE06 supercell at one k-point, with the atoms held where r²SCAN+rVV10 left them after a search in PBEsol, and corrected for its size", "program": "VASP 6.6.1, with our DFT code for the band gap and the permittivities, and pydefect 0.10.1 for the correction", "known_error": "This sort of defect wasn't checked systematically, but donors' levels deeper than 0.1 eV were 0.3 eV from measured ones on average, and anion vacancies' 0.5 eV."}, "notes": ["Charges from +4 to −2 were calculated, in a supercell of 84 atoms whose images lie 11.1 Å apart. There, at one mean-value k-point, away from Γ, VASP relaxed 24 defect structures with PBEsol, and then, with r²SCAN+rVV10, the best at each charge that the defect held. A relaxation stops, often at its first step in the second functional, once it is predicted to gain under 4 meV more in the first or 8 meV in the second, and that gain is counted. One that runs out of steps may have up to 50 meV left. The size correction (after Kumagai and Oba) uses a static permittivity of 10.8 to 12.1 by axis. Of three sites it is on the one that is lowest at a charge of −2, by 0.04 and 0.23 eV in PBEsol. Its other charges were started only there, and on another site its levels may differ. Of the four sites that S has, only three were calculated.", "The remaining notes are on the crystal's structure and ground state.", "The gap in r²SCAN+rVV10 is typically 20 to 30% too narrow, by our tests."], "caution": "Some of these results are doubtful; see the notes after them.", "structure": {"cell": {"a": 16.533, "b": 8.113, "c": 11.149, "beta": 98.15}, "sites": [["Ac", "4e", 0, 0.0891, 0.25], ["Ac", "8f", 0.1953, 0.3831, 0.6782], ["Si", "8f", 0.1599, 0.0374, 0.0304], ["S", "8f", 0.0702, 0.1467, 0.5416], ["S", "8f", 0.1457, 0.2379, 0.1461], ["S", "8f", 0.1515, 0.1042, 0.8459], ["S", "8f", 0.2223, 0.4313, 0.4146], ["I", "4e", 0, 0.5155, 0.25]], "relaxed_in": "r²SCAN+rVV10", "starting_structure": "a guess, made by putting other elements into another crystal's structure, and relaxing or resizing it with learned potentials"}, "values": {"host_band_gap_eV": 4.01, "stable_charges": [4, 2, 1, 0, -1, -2], "further_charges_may_be_stable": true, "transition_levels": [{"charges": "+4/+2", "above_valence_band_eV": 1.14, "below_conduction_band_eV": 2.86}, {"charges": "+2/+1", "above_valence_band_eV": 1.4, "below_conduction_band_eV": 2.6}, {"charges": "+1/0", "above_valence_band_eV": 1.51, "below_conduction_band_eV": 2.5}, {"charges": "0/-1", "above_valence_band_eV": 2.31, "below_conduction_band_eV": 1.69}, {"charges": "-1/-2", "above_valence_band_eV": 2.9, "below_conduction_band_eV": 1.11}]}, "ground_state": {"method": "r²SCAN+rVV10", "program": "our DFT code", "energy_above_hull_meV_per_atom": 0, "magnetic_order": "none"}, "notes_on_the_results": {"notes": ["VASP then ran HSE06 on eight of the defect's structures and on the perfect cell, with the atoms held. Those are the states that were stable in r²SCAN or might become so, and the hybrid hasn't tested any other charge. The valence-band top is the perfect cell's highest level, moved by r²SCAN's step from its k-point to the true top, and the gap of 4.0 eV is HSE06's by our DFT code. These values leave out spin–orbit coupling, which narrows the ground state's gap by 0.08 eV.", "As the Fermi level rises through the gap, the defect's charge goes from +4 to +2, then +1, then 0, then −1, then −2. (+4/+2) lies 1.14 eV above the valence-band top and 2.86 eV below the conduction-band bottom. It takes more than one electron at once (negative U), and there the charge +3 lies 0.20 eV higher. (+2/+1) lies 1.40 eV above the valence-band top and 2.60 eV below the conduction-band bottom. (+1/0) lies 1.51 eV above the valence-band top and 2.50 eV below the conduction-band bottom. (0/−1) lies 2.31 eV above the valence-band top and 1.69 eV below the conduction-band bottom. (−1/−2) lies 2.90 eV above the valence-band top and 1.11 eV below the conduction-band bottom.", "Counting from the valence-band top, the study from r²SCAN+rVV10's energies, in the same gap, has (+4/+2) at 1.08 eV; (+2/+1) at 1.34 eV; (+1/0) at 1.57 eV; (0/−1) at 2.15 eV; (−1/−2) at 2.91 eV.", "At a charge of −2, it has 1 Si at 2.22 Å and 3 Ac at 2.97 to 3.05 Å, where S had 1 Si at 2.14 Å and 3 Ac at 3.01 to 3.14 Å, and lies 0.4 Å off the site. At a charge of −1, with one unpaired electron and 54% of the atoms' spin on one Si, it has 1 Si at 2.29 Å and 3 Ac at 3.04 to 3.18 Å, where S had 1 Si at 2.14 Å and 3 Ac at 3.01 to 3.14 Å, and lies 0.3 Å off the site. At a charge of 0, it has 1 Si at 2.30 Å, 1 I at 2.70 Å and 3 Ac at 3.11 to 3.15 Å, where S had 1 Si at 2.14 Å and 3 Ac at 3.01 to 3.14 Å, and lies 0.3 Å off the site, and one I atom has moved 1.3 Å towards the defect's site. At a charge of +1, with one unpaired electron and 52% of the atoms' spin on one Si, it has 1 Si at 2.40 Å, 1 I at 2.66 Å and 3 Ac at 3.16 to 3.27 Å, where S had 1 Si at 2.14 Å and 3 Ac at 3.01 to 3.14 Å, and lies 0.4 Å off the site, and one I atom has moved 1.3 Å towards the defect's site. At a charge of +2, it has 1 Si at 2.35 Å, 2 S at 2.37 Å and 1 Ac at 3.00 Å, where S had 1 Si at 2.14 Å and 2 Ac at 3.01 to 3.06 Å (of which 1 Ac is now 3.64 Å away), and lies 0.7 Å off the site.", "No charge more positive than +4 was calculated, though it may reach one, so a level may be missing. Only the nearest neighbours are listed, so longer bonds may be left out.", "The charge +1 is stable by only 0.06 eV, which is within this method's error, so it may not be stable at all. HSE06 often makes so wide a gap too narrow, by a few tenths of an eV or, in the widest, by over 2 eV, so levels may lie further from one edge or both than is given, and one just inside the true gap may be missed."]}, "run_times": {"this_property": ["Our DFT code, r²SCAN single point (28 atoms, 18 k-points): 1.7 min on 4 vCPUs (Intel Xeon).", "Our DFT code, r²SCAN single point (28 atoms, 64 k-points): 20 s on 16 vCPUs (AMD EPYC).", "Our DFT code, r²SCAN single point with band energies, 4 runs (28 atoms): from 19 s (18 k-points, bands at 24 k-points) to 1.9 min (18 k-points, bands at 50 k-points) on 16 vCPUs, summing to 3.4 min.", "Our DFT code, HSE06 single point with band energies (28 atoms, 9 k-points, bands at 1 k-point): 5.7 min on 32 vCPUs (Intel Xeon).", "Our DFT code, r²SCAN DFPT Γ-point phonons, permittivity and Born charges with their ground state (28 atoms, 18 k-points, 144-point k-mesh for the field's response in a reduced basis): 85 min on 16 vCPUs (Intel Xeon).", "pydefect, finite-size charge corrections, 41 runs: 2 to 5 s each on 4 vCPUs, summing to 1.9 min.", "Its runs, timed or not, include those on the perfect crystal, and the semilocal search for the defect's structures."]}}